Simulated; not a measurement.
{"formula": "NaCrGe2O6", "space_group": "C2/c", "property": "electronic permittivity and Born charges", "method": {"name": "HSE06 perturbation theory, with the ions held, on the structure from r²SCAN+U (U = 1 eV on Cr), in its magnetic order", "program": "dft", "known_error": "In our tests of HSE06 on 15 magnetic insulators, beside four in which it gave no value or didn't finish, the electronic permittivity was typically 6% from the measured one, and no crystal's mean error was much over 10%, except in two compounds of Eu, whose values were 20 and 51% too high."}, "notes": ["The indices and the reflectance, at normal incidence, hold well below the gap and above the vibrations, and the polarisability is by Clausius and Mossotti's relation. A single permittivity is a mean over directions, and the single index and the reflectance follow from the mean electronic permittivity. The principal indices are listed lowest first, and the birefringence is their spread.", "Tensors have x along a and y in the plane of a and b, and a Born tensor is that of the atom at its site's listed position, with a row for each direction of the field. An element's sites are numbered in the structure's order.", "The structure's stability wasn't tested in HSE06.", "The remaining notes are on the crystal's structure and ground state.", "In our tests on oxides, the gap in r²SCAN with a U missed measured ones by 0.5 eV on average, and was about as often too wide as too narrow.", "r²SCAN+U can choose the wrong magnetic order, or give one to a crystal that really has none."], "caution": "The crystal's structure or ground state is in some doubt; see the notes after the results.", "values": {"electronic_permittivity": 3.41, "refractive_index": 1.85, "principal_refractive_indices": [1.831, 1.851, 1.86], "birefringence": 0.029, "reflectance_below_the_gap": 0.089, "electronic_polarisability_Å3_per_formula_unit": 12.2, "electronic_permittivity_tensor": [[3.45, 0, 0.03], [0, 3.42, 0], [0.03, 0, 3.36]], "born_charges_e": [{"site": "Na", "mean": 1.14, "tensor": [[1.12, 0, -0.01], [0, 1.14, 0], [0, 0, 1.15]]}, {"site": "Cr", "mean": 3.32, "tensor": [[3.47, 0, -0.17], [0, 3.31, 0], [-0.13, 0, 3.2]]}, {"site": "Ge", "mean": 3.54, "tensor": [[3.38, -0.67, 0.09], [-0.21, 3.6, -0.16], [0.07, 0.06, 3.63]]}, {"site": "O1", "mean": -1.95, "tensor": [[-2.2, 0.59, -0.3], [0.5, -1.57, -0.31], [-0.26, -0.21, -2.09]]}, {"site": "O2", "mean": -1.88, "tensor": [[-1.52, -0.25, 0.29], [-0.2, -1.74, 0.68], [0.25, 0.78, -2.38]]}, {"site": "O3", "mean": -1.93, "tensor": [[-1.96, 1.0, 0.01], [0.94, -2.5, 0.04], [0, 0.04, -1.33]]}]}, "structure": {"cell": {"a": 9.94, "b": 8.828, "c": 5.461, "beta": 107.35}, "sites": [["Na", "4e", 0, 0.1955, 0.25], ["Cr", "4e", 0, 0.588, 0.25], ["Ge", "8f", 0.2097, 0.0967, 0.772], ["O", "8f", 0.1055, 0.4176, 0.1285], ["O", "8f", 0.1369, 0.0167, 0.9975], ["O", "8f", 0.1394, 0.2739, 0.6849]], "relaxed_in": "r²SCAN+U (U = 1 eV on Cr)", "starting_structure": "a measured one from the Crystallography Open Database"}, "ground_state": {"method": "r²SCAN+U", "program": "dft", "energy_above_hull_meV_per_atom": 0, "magnetic_order": "ferromagnetic", "kind_of_order_is_decided_in_this_method": false}, "notes_on_the_results": {"notes": ["The remaining notes are on the crystal's structure and ground state.", "The magnetic order is undecided, since the lowest states are too close to rank with confidence.", "The gap depends on the order: in r²SCAN+U and on the same k-points, another state, with opposed spins and no net moment, has a gap that is 0.12 eV wider."]}, "run_times": {"this_property": ["HSE06 single point (20 atoms, 12 k-points, spin-polarised): 18 s on 16 vCPUs (AMD EPYC).", "HSE06 DFPT permittivity and Born charges with their ground state (20 atoms, 12 k-points, further k-points of its own for the field's response, spin-polarised): 4.8 min on 16 vCPUs (AMD EPYC).", "Together these used 82 vCPU-minutes."]}}